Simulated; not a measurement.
{"series": "Binding of NO₂⁻, to give M(III) with 1 × nitrite, at a net charge of +2", "what_changes": "the element M", "about": "These values are gathered from the members' own records, and the series may have further members that aren't given here. A pair of members is compared in the methods that have both. The methods disagree on it if two put it in opposite orders, each by more than any stated margin, and it's otherwise too close to tell if one is within that margin. Signs are counted likewise. A percentage is null where the mean size is within the margin. Agreement between methods doesn't show that they're right.", "quantities": [{"quantity": "log₁₀ K of binding, with 12 outer waters", "methods_and_checks": ["Single points in def2-TZVPD and SMD water, with any CCSD(T) in a local approximation (DLPNO) and near its basis limit, on B3LYP-D4's structures and vibrations of the lowest forms that a learned potential proposed, at 25 °C. Any CCSD(T) has ωB97M-V's outer waters. All methods share their arrangements, which scatter by about 6 kJ/mol a solute, so small differences between members may be chance. Against 553 binding constants that were measured, or follow from measured constants, ωB97M-V's values with 12 outer waters were 2.5 powers of ten off on average (50% of their mean size), with a mean error of +1.8. The other methods' average misses were: PBE0-D3(BJ) 3.3, r²SCAN-D4 2.9, CCSD(T) 2.5 (on 131). Between like-charged cases that differ only in the ion or the ligand, the 2741 changes were off by 67% of their measured mean size, and 92% of the 1754 of a power of ten or more had the right sign. Within one oxidation state, the 2708 changes were off by 67% of their measured mean size, and 92% of the 1736 of a power of ten or more had the right sign. The check of ωB97M-V, whose marks were 2 powers of ten, 50% and 85%, was missed."], "members": [{"member": "Al", "note": "[Al(H₂O)₆]³⁺ + NO₂⁻ ⇌ [Al(NO₂)(H₂O)₅]²⁺ + H₂O.", "ωB97M-V": 1.6, "PBE0-D3(BJ)": 2.1, "r²SCAN-D4": 1.9, "CCSD(T)": 2.5}, {"member": "Fe", "note": "[Fe(H₂O)₆]³⁺ + NO₂⁻ ⇌ [Fe(NO₂)(H₂O)₅]²⁺ + H₂O.", "ωB97M-V": 0.7, "PBE0-D3(BJ)": -0.3, "r²SCAN-D4": 1.5}, {"member": "Ga", "note": "[Ga(H₂O)₆]³⁺ + NO₂⁻ ⇌ [Ga(NO₂)(H₂O)₅]²⁺ + H₂O.", "ωB97M-V": 2.6, "PBE0-D3(BJ)": 3.0, "r²SCAN-D4": 2.5, "CCSD(T)": 4.4}, {"member": "Ru", "note": "[Ru(H₂O)₆]³⁺ + NO₂⁻ ⇌ [Ru(NO₂)(H₂O)₅]²⁺ + H₂O.", "ωB97M-V": 8.2, "PBE0-D3(BJ)": 11.6, "r²SCAN-D4": 14.7}, {"member": "Ce", "note": "[Ce(H₂O)₈]³⁺ + NO₂⁻ ⇌ [Ce(NO₂)(H₂O)₇]²⁺ + H₂O.", "ωB97M-V": 4.4, "PBE0-D3(BJ)": 3.7, "r²SCAN-D4": 4.8}], "agreement": {"margin": 0.5, "all methods": {"on_each_member's_sign": {"agree": 4, "disagree": 0, "too_close_to_tell": 1}, "on_each_pair's_order": {"agree": 9, "disagree": 0, "too_close_to_tell": 1}}, "PBE0-D3(BJ) against ωB97M-V": {"on_each_member's_sign": {"agree": 4, "disagree": 0, "too_close_to_tell": 1}, "on_each_pair's_order": {"agree": 10, "disagree": 0}, "mean_difference": 0.52, "mean_absolute_difference_as_percent_of_the_mean_size": 34.3, "mean_absolute_difference_in_changes_between_members_as_percent_of_their_mean_size": 56.2}, "r²SCAN-D4 against ωB97M-V": {"on_each_member's_sign": {"agree": 5, "disagree": 0}, "on_each_pair's_order": {"agree": 9, "disagree": 0, "too_close_to_tell": 1}, "mean_difference": 1.58, "mean_absolute_difference_as_percent_of_the_mean_size": 46.3, "mean_absolute_difference_in_changes_between_members_as_percent_of_their_mean_size": 77.0}, "CCSD(T) against ωB97M-V": {"on_each_member's_sign": {"agree": 2, "disagree": 0}, "on_each_pair's_order": {"agree": 1, "disagree": 0}, "mean_difference": 1.35, "mean_absolute_difference_as_percent_of_the_mean_size": 64.3, "mean_absolute_difference_in_changes_between_members_as_percent_of_their_mean_size": 90.0}}}, {"quantity": "log₁₀ K of binding, with no outer waters", "methods_and_checks": ["Single points in def2-TZVPD and SMD water, with any CCSD(T) in a local approximation (DLPNO) and near its basis limit, on B3LYP-D4's structures and vibrations of the lowest forms that a learned potential proposed, at 25 °C. Each species' form was chosen by ωB97M-V, allowing for outer waters, and so needn't be its lowest without them, or in another method. Against 553 binding constants that were measured, or follow from measured constants, ωB97M-V's values with no outer waters were 9.3 powers of ten off on average (185% of their mean size), with a mean error of +9.3. The other methods' average misses were: PBE0-D3(BJ) 10.0, r²SCAN-D4 10.1, LC-ωPBE-D3(BJ) 10.4, CCSD(T) 9.1 (on 188). Between like-charged cases that differ only in the ion or the ligand, the 2741 changes were off by 121% of their measured mean size, and 93% of the 1754 of a power of ten or more had the right sign. Within one oxidation state, the 2708 changes were off by 120% of their measured mean size, and 93% of the 1736 of a power of ten or more had the right sign. The check of ωB97M-V, whose marks were 2 powers of ten, 50% and 85%, was missed."], "members": [{"member": "Al", "note": "[Al(H₂O)₆]³⁺ + NO₂⁻ ⇌ [Al(NO₂)(H₂O)₅]²⁺ + H₂O.", "ωB97M-V": 7.1, "PBE0-D3(BJ)": 6.8, "r²SCAN-D4": 7.3, "LC-ωPBE-D3(BJ)": 6.6, "CCSD(T)": 7.9}, {"member": "Fe", "note": "[Fe(H₂O)₆]³⁺ + NO₂⁻ ⇌ [Fe(NO₂)(H₂O)₅]²⁺ + H₂O.", "ωB97M-V": 8.5, "PBE0-D3(BJ)": 8.1, "r²SCAN-D4": 11.0, "LC-ωPBE-D3(BJ)": 7.7}, {"member": "Ga", "note": "[Ga(H₂O)₆]³⁺ + NO₂⁻ ⇌ [Ga(NO₂)(H₂O)₅]²⁺ + H₂O.", "ωB97M-V": 7.3, "PBE0-D3(BJ)": 7.1, "r²SCAN-D4": 7.9, "LC-ωPBE-D3(BJ)": 6.8, "CCSD(T)": 9.1}, {"member": "Ru", "note": "[Ru(H₂O)₆]³⁺ + NO₂⁻ ⇌ [Ru(NO₂)(H₂O)₅]²⁺ + H₂O.", "ωB97M-V": 14.3, "PBE0-D3(BJ)": 18.1, "r²SCAN-D4": 21.7, "LC-ωPBE-D3(BJ)": 15.4}, {"member": "Ce", "note": "[Ce(H₂O)₈]³⁺ + NO₂⁻ ⇌ [Ce(NO₂)(H₂O)₇]²⁺ + H₂O.", "ωB97M-V": 6.2, "PBE0-D3(BJ)": 5.1, "r²SCAN-D4": 6.6, "LC-ωPBE-D3(BJ)": 5.1}], "agreement": {"margin": 0.5, "all methods": {"on_each_member's_sign": {"agree": 5, "disagree": 0}, "on_each_pair's_order": {"agree": 9, "disagree": 0, "too_close_to_tell": 1}}, "PBE0-D3(BJ) against ωB97M-V": {"on_each_member's_sign": {"agree": 5, "disagree": 0}, "on_each_pair's_order": {"agree": 9, "disagree": 0, "too_close_to_tell": 1}, "mean_difference": 0.36, "mean_absolute_difference_as_percent_of_the_mean_size": 13.4, "mean_absolute_difference_in_changes_between_members_as_percent_of_their_mean_size": 56.8}, "r²SCAN-D4 against ωB97M-V": {"on_each_member's_sign": {"agree": 5, "disagree": 0}, "on_each_pair's_order": {"agree": 9, "disagree": 0, "too_close_to_tell": 1}, "mean_difference": 2.22, "mean_absolute_difference_as_percent_of_the_mean_size": 25.6, "mean_absolute_difference_in_changes_between_members_as_percent_of_their_mean_size": 93.7}, "LC-ωPBE-D3(BJ) against ωB97M-V": {"on_each_member's_sign": {"agree": 5, "disagree": 0}, "on_each_pair's_order": {"agree": 9, "disagree": 0, "too_close_to_tell": 1}, "mean_difference": -0.36, "mean_absolute_difference_as_percent_of_the_mean_size": 9.2, "mean_absolute_difference_in_changes_between_members_as_percent_of_their_mean_size": 26.7}, "CCSD(T) against ωB97M-V": {"on_each_member's_sign": {"agree": 2, "disagree": 0}, "on_each_pair's_order": {"agree": 0, "disagree": 0, "too_close_to_tell": 1}, "mean_difference": 1.3, "mean_absolute_difference_as_percent_of_the_mean_size": 18.1, "mean_absolute_difference_in_changes_between_members_as_percent_of_their_mean_size": null}}}, {"quantity": "the product's shortest bond from the centre to that ligand, in Å", "methods_and_checks": ["B3LYP-D4 in C-PCM water, with no outer waters. Each species' form was chosen by ωB97M-V, allowing for outer waters, and so needn't be its lowest without them, or in another method."], "members": [{"member": "Al", "note": "In [Al(NO₂)(H₂O)₅]²⁺.", "B3LYP-D4": 1.876}, {"member": "Fe", "note": "In [Fe(NO₂)(H₂O)₅]²⁺.", "B3LYP-D4": 2.218}, {"member": "Ga", "note": "In [Ga(NO₂)(H₂O)₅]²⁺.", "B3LYP-D4": 1.951}, {"member": "Ru", "note": "In [Ru(NO₂)(H₂O)₅]²⁺.", "B3LYP-D4": 2.0}, {"member": "Ce", "note": "In [Ce(NO₂)(H₂O)₇]²⁺.", "B3LYP-D4": 2.648}]}]}